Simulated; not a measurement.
{"formula": "InCl", "space_group": "Cmcm", "property": "Raman spectrum", "method": {"name": "harmonic modes at Γ, from force constants by displacements in r²SCAN+rVV10, and Born charges and Raman tensors by perturbation theory in r²SCAN, with Placzek's formula for a powder's areas at 532 nm and 300 K, off resonance", "program": "The DFT code, with our own scripts for the modes, their symmetries and their areas", "known_error": "In our tests on 40 insulators, half of 110 measured Raman lines were met within 1.4%, and nine in ten within 7%; the line of largest area was the one that is measured strongest in 8 of 10 crystals (whose spectra we took from memory), and no efficiency was set against a measured one."}, "notes": ["Strongest means of largest area. Widths aren't calculated, and a narrow line may stand taller.", "Wavevectors q are in the reciprocal axes of the conventional cell.", "The remaining notes are on the crystal's structure and ground state.", "The gap of a halide in r²SCAN+rVV10 is typically 25 to 35% too narrow, by our tests."], "caution": "Some of these results are doubtful; see the notes after them.", "structure": {"cell": {"a": 4.187, "b": 12.122, "c": 4.434}, "sites": [["In", "4c", 0, 0.1075, 0.25], ["Cl", "4c", 0, 0.3395, 0.25]], "relaxed_in": "r²SCAN+rVV10", "starting_structure": "a calculated one from the Materials Project"}, "values": {"lines_allowed_by_symmetry": 6, "strongest_line_cm-1": 50, "strongest_line_percent_of_area": 40, "strongest_line_efficiency_1e-9_per_cm_per_sr": 3300, "total_efficiency_1e-9_per_cm_per_sr": 8300, "lines": [{"frequency_cm-1": 24, "symmetry": "B1g", "area_percent_of_strongest": null, "kinetic_energy_and_motion": "In 100%"}, {"frequency_cm-1": 50, "symmetry": "B3g", "area_percent_of_strongest": 100, "kinetic_energy_and_motion": "In 100%"}, {"frequency_cm-1": 93, "symmetry": "Ag", "area_percent_of_strongest": 54, "kinetic_energy_and_motion": "In 91%"}, {"frequency_cm-1": 107, "symmetry": "B1g", "area_percent_of_strongest": 24, "kinetic_energy_and_motion": "Cl 100%"}, {"frequency_cm-1": 108, "symmetry": "B3g", "area_percent_of_strongest": 8, "kinetic_energy_and_motion": "Cl 100%"}, {"frequency_cm-1": 140, "symmetry": "Ag", "area_percent_of_strongest": 62, "kinetic_energy_and_motion": "Cl 91%"}], "optical_modes_by_where_symmetry_allows_them": {"Raman": "2Ag + 2B1g + 2B3g", "infrared": "B1u + B2u + B3u"}, "mean_electronic_permittivity": 6.38}, "ground_state": {"method": "r²SCAN+rVV10", "program": "dft", "energy_above_hull_meV_per_atom": 7, "magnetic_order": "none"}, "notes_on_the_results": {"notes": ["Its lines under 50 cm⁻¹ aren't counted among the strongest, in the shares or in the efficiencies. They lie close to the laser's own line, and their areas go nearly as the inverse square of an unsure frequency. As calculated, and in percent of the strongest line above 50 cm⁻¹, the area is 63 at 24 cm⁻¹.", "With a least direct gap of only 1.25 eV in r²SCAN+rVV10, the Raman strengths are rough, and in our test a gap of 1.2 eV gave ZnO the wrong strongest line. They grow fast as a gap narrows, so any error in the gap shows in them, and a laser of 2.33 eV that is near the real gap, or above it, gives other strengths, by resonance.", "The polar mode at 36 cm⁻¹ is so soft that a small error in the forces would move it far.", "Its harmonic spectrum, by frozen waves, has a mode of 32i cm⁻¹ at q = (1/2, 0, 1/2), so the crystal may distort at 0 K, and all of this is for the undistorted structure.", "The remaining notes are on the crystal's structure and ground state.", "The crystal's relaxation began in space group Cmc2_1 with 4 atoms in the primitive cell, and ended within 0.03 Å of the higher symmetry of space group Cmcm."]}, "run_times": {"this_property": ["r²SCAN+rVV10 finite-difference Γ-point phonons with their ground state, 2 runs (4 atoms): 14 s (200 k-points) and 24 s (768 k-points) on 16 vCPUs (AMD EPYC).", "r²SCAN DFPT permittivity and Born charges with their ground state (4 atoms, 200 k-points, further k-points of its own for the field's response): 25 s on 4 vCPUs (AMD EPYC).", "r²SCAN DFPT Raman tensors and χ⁽²⁾ with their ground state (4 atoms, 180 k-points, 11×11×11 k-mesh for the density and further k-points of its own for the field's response): 1.8 min on 16 vCPUs (Intel Xeon).", "Together these used 41 vCPU-minutes."]}}